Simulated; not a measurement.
{"series": "The cleavage of B2 crystals on (1 1 0)", "what_changes": "the crystal", "about": "These values are gathered from the members' own records, and the series may have further members that aren't given here. A pair of members is compared in the methods that have both. The methods disagree on it if two put it in opposite orders, each by more than any stated margin, and it's otherwise too close to tell if one is within that margin. Signs are counted likewise. A percentage is null where the mean size is within the margin. Agreement between methods doesn't show that they're right.", "quantities": [{"quantity": "the lowest relaxed work of separation, in J/m²", "methods_and_checks": ["The work of separation is the energy to part the crystal at a cut, per unit area, and so is the sum of the two new faces' energies. The rigid one moves the two sides apart with no atom relaxed, and the traction is its slope with the opening. r²SCAN relaxed a member in VASP 6.6.1 (a patched build), and any other functional is a single point on its structures, strained to its own lattice but for HSE06 and r²SCAN+rVV10. The main method missed its check against published measurements, most of them taken from abstracts or at second hand: Griffith's toughness was off by 64% (1.3 MPa√m) at the median of 12 measured planes of metallic crystals, and too low in 9, as plastic flow adds to the real one, and the order was right in 60% of the pairs whose measurements differ by over 30%. The plane of lowest toughness was one that is seen to cleave most readily in 36 of 47 crystals."], "members": [{"member": "FeAl", "note": "r²SCAN gives the unstrained FeAl moments of up to 0.84 μB, which lower it by 41 meV an atom. It isn't a ferromagnet, so that was taken as the functional's error, and its own atoms were given no moments.", "r2SCAN": 5.0, "PBEsol": 5.07, "RPBE": 4.23, "r2SCAN+rVV10": 5.5}, {"member": "CoAl", "note": "So no moments are included. ", "r2SCAN": 4.86, "PBEsol": 4.8, "RPBE": 3.92, "r2SCAN+rVV10": 5.38}, {"member": "NiAl", "r2SCAN": 3.57, "PBEsol": 3.63, "RPBE": 2.88, "r2SCAN+rVV10": 4.05}, {"member": "NiGa", "r2SCAN": 2.42, "PBEsol": 2.57, "RPBE": 1.703, "r2SCAN+rVV10": 3.01}, {"member": "CuBe", "r2SCAN": 3.89, "PBEsol": 4.04, "RPBE": 3.17, "r2SCAN+rVV10": 4.38}, {"member": "CuZn", "r2SCAN": 2.67, "PBEsol": 2.76, "RPBE": 1.85, "r2SCAN+rVV10": 3.21}, {"member": "CuPd", "r2SCAN": 3.26, "PBEsol": 3.52, "RPBE": 2.36, "r2SCAN+rVV10": 3.89}, {"member": "RuAl", "note": "From either of two starts, a single point for PBEsol's value kept under half the moments of the state that it repeats, so it may be another magnetic state's. From either of two starts, a single point for RPBE's value kept under half the moments of the state that it repeats, so it may be another magnetic state's. r²SCAN gave the host's atoms at the faces moments of up to 0.4 μB, though the crystal isn't a magnet. It tends to overstate metals' magnetism.", "r2SCAN": 4.88, "PBEsol": 5.06, "RPBE": 4.13, "r2SCAN+rVV10": 5.45}, {"member": "RuSi", "r2SCAN": 3.34, "PBEsol": 3.81, "RPBE": 2.87, "r2SCAN+rVV10": 4.01}, {"member": "RuTi", "r2SCAN": 5.59, "PBEsol": 5.71, "RPBE": 4.72, "r2SCAN+rVV10": 6.2}, {"member": "RhAl", "r2SCAN": 4.0, "PBEsol": 4.1, "RPBE": 3.26, "r2SCAN+rVV10": 4.55}, {"member": "IrAl", "r2SCAN": 3.95, "PBEsol": 4.05, "RPBE": 3.21, "r2SCAN+rVV10": 4.55}], "agreement": {"margin": 0.03, "all methods": {"on_each_member's_sign": {"agree": 12, "disagree": 0}, "on_each_pair's_order": {"agree": 61, "disagree": 1, "too_close_to_tell": 4}}, "PBEsol against r2SCAN": {"on_each_member's_sign": {"agree": 12, "disagree": 0}, "on_each_pair's_order": {"agree": 62, "disagree": 1, "too_close_to_tell": 3}, "mean_difference": 0.141, "mean_absolute_difference_as_percent_of_the_mean_size": 3.8, "mean_absolute_difference_in_changes_between_members_as_percent_of_their_mean_size": 11.7}, "RPBE against r2SCAN": {"on_each_member's_sign": {"agree": 12, "disagree": 0}, "on_each_pair's_order": {"agree": 64, "disagree": 0, "too_close_to_tell": 2}, "mean_difference": -0.761, "mean_absolute_difference_as_percent_of_the_mean_size": 19.2, "mean_absolute_difference_in_changes_between_members_as_percent_of_their_mean_size": 11.5}, "r2SCAN+rVV10 against r2SCAN": {"on_each_member's_sign": {"agree": 12, "disagree": 0}, "on_each_pair's_order": {"agree": 64, "disagree": 0, "too_close_to_tell": 2}, "mean_difference": 0.562, "mean_absolute_difference_as_percent_of_the_mean_size": 14.2, "mean_absolute_difference_in_changes_between_members_as_percent_of_their_mean_size": 6.2}}}, {"quantity": "the rigid work of separation, in J/m²", "methods_and_checks": ["The work of separation is the energy to part the crystal at a cut, per unit area, and so is the sum of the two new faces' energies. The rigid one moves the two sides apart with no atom relaxed, and the traction is its slope with the opening. r²SCAN relaxed a member in VASP 6.6.1 (a patched build), and any other functional is a single point on its structures, strained to its own lattice but for HSE06 and r²SCAN+rVV10. The main method missed its check against published measurements, most of them taken from abstracts or at second hand: Griffith's toughness was off by 64% (1.3 MPa√m) at the median of 12 measured planes of metallic crystals, and too low in 9, as plastic flow adds to the real one, and the order was right in 60% of the pairs whose measurements differ by over 30%. The plane of lowest toughness was one that is seen to cleave most readily in 36 of 47 crystals."], "members": [{"member": "FeAl", "note": "r²SCAN gives the unstrained FeAl moments of up to 0.84 μB, which lower it by 41 meV an atom. It isn't a ferromagnet, so that was taken as the functional's error, and its own atoms were given no moments.", "r2SCAN": 5.28, "PBEsol": 5.33, "RPBE": 4.39, "r2SCAN+rVV10": 5.8}, {"member": "CoAl", "note": "So no moments are included. ", "r2SCAN": 5.07, "PBEsol": 5.03, "RPBE": 4.09, "r2SCAN+rVV10": 5.6}, {"member": "NiAl", "r2SCAN": 3.74, "PBEsol": 3.8, "RPBE": 2.99, "r2SCAN+rVV10": 4.23}, {"member": "NiGa", "r2SCAN": 2.7, "PBEsol": 2.85, "RPBE": 1.959, "r2SCAN+rVV10": 3.28}, {"member": "CuBe", "r2SCAN": 3.91, "PBEsol": 4.06, "RPBE": 3.18, "r2SCAN+rVV10": 4.4}, {"member": "CuZn", "r2SCAN": 2.72, "PBEsol": 2.82, "RPBE": 1.895, "r2SCAN+rVV10": 3.25}, {"member": "CuPd", "r2SCAN": 3.26, "PBEsol": 3.52, "RPBE": 2.37, "r2SCAN+rVV10": 3.91}, {"member": "RuAl", "note": "From either of two starts, a single point for PBEsol's value kept under half the moments of the state that it repeats, so it may be another magnetic state's. From either of two starts, a single point for RPBE's value kept under half the moments of the state that it repeats, so it may be another magnetic state's. r²SCAN gave the host's atoms at the faces moments of up to 0.4 μB, though the crystal isn't a magnet. It tends to overstate metals' magnetism.", "r2SCAN": 4.89, "PBEsol": 5.06, "RPBE": 4.13, "r2SCAN+rVV10": 5.46}, {"member": "RuSi", "r2SCAN": 3.68, "PBEsol": 4.13, "RPBE": 3.14, "r2SCAN+rVV10": 4.36}, {"member": "RuTi", "r2SCAN": 5.89, "PBEsol": 5.98, "RPBE": 4.97, "r2SCAN+rVV10": 6.51}, {"member": "RhAl", "r2SCAN": 4.24, "PBEsol": 4.37, "RPBE": 3.47, "r2SCAN+rVV10": 4.81}, {"member": "IrAl", "r2SCAN": 4.43, "PBEsol": 4.53, "RPBE": 3.63, "r2SCAN+rVV10": 5.05}], "agreement": {"margin": 0.03, "all methods": {"on_each_member's_sign": {"agree": 12, "disagree": 0}, "on_each_pair's_order": {"agree": 62, "disagree": 3, "too_close_to_tell": 1}}, "PBEsol against r2SCAN": {"on_each_member's_sign": {"agree": 12, "disagree": 0}, "on_each_pair's_order": {"agree": 62, "disagree": 2, "too_close_to_tell": 2}, "mean_difference": 0.139, "mean_absolute_difference_as_percent_of_the_mean_size": 3.5, "mean_absolute_difference_in_changes_between_members_as_percent_of_their_mean_size": 10.8}, "RPBE against r2SCAN": {"on_each_member's_sign": {"agree": 12, "disagree": 0}, "on_each_pair's_order": {"agree": 63, "disagree": 2, "too_close_to_tell": 1}, "mean_difference": -0.8, "mean_absolute_difference_as_percent_of_the_mean_size": 19.3, "mean_absolute_difference_in_changes_between_members_as_percent_of_their_mean_size": 10.7}, "r2SCAN+rVV10 against r2SCAN": {"on_each_member's_sign": {"agree": 12, "disagree": 0}, "on_each_pair's_order": {"agree": 64, "disagree": 1, "too_close_to_tell": 1}, "mean_difference": 0.571, "mean_absolute_difference_as_percent_of_the_mean_size": 13.8, "mean_absolute_difference_in_changes_between_members_as_percent_of_their_mean_size": 6.1}}}, {"quantity": "the peak of the rigid traction, in GPa", "methods_and_checks": ["The work of separation is the energy to part the crystal at a cut, per unit area, and so is the sum of the two new faces' energies. The rigid one moves the two sides apart with no atom relaxed, and the traction is its slope with the opening. r²SCAN relaxed a member in VASP 6.6.1 (a patched build), and any other functional is a single point on its structures, strained to its own lattice but for HSE06 and r²SCAN+rVV10. The main method missed its check against published measurements, most of them taken from abstracts or at second hand: Griffith's toughness was off by 64% (1.3 MPa√m) at the median of 12 measured planes of metallic crystals, and too low in 9, as plastic flow adds to the real one, and the order was right in 60% of the pairs whose measurements differ by over 30%. The plane of lowest toughness was one that is seen to cleave most readily in 36 of 47 crystals."], "members": [{"member": "FeAl", "note": "r²SCAN gives the unstrained FeAl moments of up to 0.84 μB, which lower it by 41 meV an atom. It isn't a ferromagnet, so that was taken as the functional's error, and its own atoms were given no moments.", "r2SCAN": 38.2, "PBEsol": 36.7, "RPBE": 31.6, "r2SCAN+rVV10": 39.3}, {"member": "CoAl", "note": "So no moments are included. ", "r2SCAN": 38.1, "PBEsol": 35.7, "RPBE": 30.7, "r2SCAN+rVV10": 39.1}, {"member": "NiAl", "r2SCAN": 27.9, "PBEsol": 26.8, "RPBE": 22.7, "r2SCAN+rVV10": 29.2}, {"member": "NiGa", "r2SCAN": 20.6, "PBEsol": 20.7, "RPBE": 15.8, "r2SCAN+rVV10": 22.2}, {"member": "CuBe", "r2SCAN": 28.2, "PBEsol": 28.4, "RPBE": 23.9, "r2SCAN+rVV10": 29.3}, {"member": "CuZn", "r2SCAN": 19.3, "PBEsol": 19.8, "RPBE": 14.5, "r2SCAN+rVV10": 20.9}, {"member": "CuPd", "r2SCAN": 23.2, "PBEsol": 25.8, "RPBE": 18.7, "r2SCAN+rVV10": 25.3}, {"member": "RuAl", "note": "From either of two starts, a single point for PBEsol's value kept under half the moments of the state that it repeats, so it may be another magnetic state's. From either of two starts, a single point for RPBE's value kept under half the moments of the state that it repeats, so it may be another magnetic state's. r²SCAN gave the host's atoms at the faces moments of up to 0.4 μB, though the crystal isn't a magnet. It tends to overstate metals' magnetism.", "r2SCAN": 35.4, "PBEsol": 34.9, "RPBE": 30.1, "r2SCAN+rVV10": 36.7}, {"member": "RuSi", "r2SCAN": 31.0, "PBEsol": 32.3, "RPBE": 27.4, "r2SCAN+rVV10": 32.6}, {"member": "RuTi", "r2SCAN": 36.7, "PBEsol": 36.8, "RPBE": 31.4, "r2SCAN+rVV10": 38.4}, {"member": "RhAl", "r2SCAN": 30.8, "PBEsol": 30.3, "RPBE": 25.5, "r2SCAN+rVV10": 32.2}, {"member": "IrAl", "r2SCAN": 33.1, "PBEsol": 32.2, "RPBE": 27.6, "r2SCAN+rVV10": 34.6}], "agreement": {"margin": 0.3, "all methods": {"on_each_member's_sign": {"agree": 12, "disagree": 0}, "on_each_pair's_order": {"agree": 60, "disagree": 1, "too_close_to_tell": 5}}, "PBEsol against r2SCAN": {"on_each_member's_sign": {"agree": 12, "disagree": 0}, "on_each_pair's_order": {"agree": 60, "disagree": 1, "too_close_to_tell": 5}, "mean_difference": -0.175, "mean_absolute_difference_as_percent_of_the_mean_size": 3.2, "mean_absolute_difference_in_changes_between_members_as_percent_of_their_mean_size": 19.4}, "RPBE against r2SCAN": {"on_each_member's_sign": {"agree": 12, "disagree": 0}, "on_each_pair's_order": {"agree": 60, "disagree": 1, "too_close_to_tell": 5}, "mean_difference": -5.22, "mean_absolute_difference_as_percent_of_the_mean_size": 17.3, "mean_absolute_difference_in_changes_between_members_as_percent_of_their_mean_size": 14.4}, "r2SCAN+rVV10 against r2SCAN": {"on_each_member's_sign": {"agree": 12, "disagree": 0}, "on_each_pair's_order": {"agree": 63, "disagree": 0, "too_close_to_tell": 3}, "mean_difference": 1.44, "mean_absolute_difference_as_percent_of_the_mean_size": 4.8, "mean_absolute_difference_in_changes_between_members_as_percent_of_their_mean_size": 4.6}}}, {"quantity": "Griffith's toughness at its least, in MPa√m", "methods_and_checks": ["The work of separation is the energy to part the crystal at a cut, per unit area, and so is the sum of the two new faces' energies. The rigid one moves the two sides apart with no atom relaxed, and the traction is its slope with the opening. r²SCAN relaxed a member in VASP 6.6.1 (a patched build), and any other functional is a single point on its structures, strained to its own lattice but for HSE06 and r²SCAN+rVV10. The main method missed its check against published measurements, most of them taken from abstracts or at second hand: Griffith's toughness was off by 64% (1.3 MPa√m) at the median of 12 measured planes of metallic crystals, and too low in 9, as plastic flow adds to the real one, and the order was right in 60% of the pairs whose measurements differ by over 30%. The plane of lowest toughness was one that is seen to cleave most readily in 36 of 47 crystals."], "members": [{"member": "FeAl", "note": "r²SCAN gives the unstrained FeAl moments of up to 0.84 μB, which lower it by 41 meV an atom. It isn't a ferromagnet, so that was taken as the functional's error, and its own atoms were given no moments.", "r2SCAN": 1.21}, {"member": "CoAl", "note": "So no moments are included. ", "r2SCAN": 1.29}, {"member": "NiAl", "r2SCAN": 0.86}, {"member": "NiGa", "r2SCAN": 0.56}, {"member": "CuBe", "r2SCAN": 0.88}, {"member": "CuZn", "r2SCAN": 0.482}, {"member": "CuPd", "r2SCAN": 0.66}, {"member": "RuAl", "note": "From either of two starts, a single point for PBEsol's value kept under half the moments of the state that it repeats, so it may be another magnetic state's. From either of two starts, a single point for RPBE's value kept under half the moments of the state that it repeats, so it may be another magnetic state's. r²SCAN gave the host's atoms at the faces moments of up to 0.4 μB, though the crystal isn't a magnet. It tends to overstate metals' magnetism.", "r2SCAN": 1.23}, {"member": "RuSi", "r2SCAN": 1.01}, {"member": "RuTi", "r2SCAN": 1.32}, {"member": "RhAl", "r2SCAN": 1.14}, {"member": "IrAl", "r2SCAN": 1.16}]}]}